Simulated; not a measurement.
{"conductor": "MoP (WC type)", "space_group": "P-6m2 (187)", "shape": "a free-standing (0001) film with both faces ending in Mo", "atoms_in_the_bare_cut's_repeat": "Mo4P3", "cover_on_the_upper_face": "N", "nominal_thickness_nm_at_r²SCAN's_lattice": 1.11, "series": ["The (0001) films of MoP (WC type) with both faces ending in Mo, with N on the upper face", "Covers on the 1.11 nm (0001) film of MoP (WC type) with both faces ending in Mo"], "about": "The ballistic conductance counts the channels that are open along the current, with the atoms at rest. It's the most that this perfect periodic structure could pass, with ideal contacts, and isn't a resistivity: a real line conducts far less once it's longer than a mean free path, and roughness can scatter its surface's states most.", "method": "Plane-wave PAW DFT in VASP, in r²SCAN, PBEsol, RPBE and PBEsol+SOC, at 450 eV, with the datasets N, P and Mo_pv, about 13 Å of vacuum and no dipole correction. The structure is r²SCAN's, and in PBEsol and RPBE it's scaled evenly to that method's own bulk volume, without being relaxed again. PBEsol+SOC adds spin–orbit coupling to PBEsol's converged potential, without further self-consistency. The self-consistent run, which gives the work function, has a Gaussian smearing of 0.06 eV, and k-points that span 60 Å or more. In its fixed potential we took the bands and their slopes at 126 k-points in r²SCAN. Our own script then continued each level linearly across its cell of that mesh, found the chemical potential at 300 K, and averaged the number of open channels over the electrons' energies. The bulk's values are calculated likewise, along the same direction. The nominal thickness is that of a layer that holds the conductor's atoms at the bulk's mean volume for an atom. The adsorption energy is over the bare film and half of a molecule of N2, at 0 K and with no zero-point energy, so a negative one binds. 1 fΩ m² is 10⁻¹⁵ Ω m², and one quantum is 77.5 µS.", "structure_found_by": "It's a flat cut through the crystal. It keeps r²SCAN's bulk lattice along its plane, in the shortest repeat. PBEsol relaxed all its atoms, both as cut and from a shaken start with no symmetry. The shaken one ended no lower, to within 4 meV, so r²SCAN then relaxed the other. Longer repeats and other packings weren't searched, so it needn't be the lowest form, and a real film might reconstruct or break up. One N atom in each 2 of those repeats was then set on the upper face at 6 places in turn, and the whole film was shaken and relaxed in PBEsol. Those ended up to 0.15 eV apart, and r²SCAN relaxed the lowest, in any symmetry that it nearly had and that cost it no energy. It did the same for the next that was over 0.02 eV higher, and this is the lower of the two. Other coverages, other orders and starts beneath the face weren't tried. The cover has one atom in every 2 repeats of the bare film, or 5.5 per nm². It's perfectly ordered, so it changes the bands but scatters nothing. Its atoms lie 3.2 Å apart, in rows that are 5.6 Å apart and run at 60° to [11-20] and 30° to [1-100]. r²SCAN's relaxation has 0.1 eV of smearing, and k-points that span 40 Å or more. With those it also tried a start with parallel moments and one with mixed signs. No moment of 0.1 μB stayed that lowers the cell by 3 meV, so the final runs start with no spin.", "tests": "Our sums gave free electrons' exact conductance within 1% in one, two and three dimensions, but they can miscount at a node or a small gap, usually upwards, unless the mesh there is very fine. Several metals' bulk conductances are within about 1% of those that a second code, our DFT code, gave by another method, and CoSi's and CuAl2's within 3%. A finer mesh moved most tested bulks' by at most about 1%. In seven films, of Cu, Ru, Mo, NiAl, MoP, CoSi and NbAs, a cutoff of 600 eV, 5 Å more vacuum, denser k-points or a finer mesh for the bands moved r²SCAN's conductance by at most 1.1%, its excess energy by 0.4% and its work function by 0.03 eV (0.7%). ", "lab_check": "The conductance hasn't been checked against measurements. The work functions missed our check, on 24 clean faces of ten elements, in films of 1.5 nm or more, against Derry, Kern and Worth's recommended values (as arXiv:1902.07811 quotes them). On average r²SCAN's were 0.28 eV (5.9%) off, PBEsol's 0.20 eV (4.2%) and RPBE's 0.41 eV (8.7%), mostly too low, where our mark was 5%. Their changes between faces were 38 to 43% off, against a mark of 35%, though about 89% had the right sign.", "results": {"r²SCAN": {"ballistic_conductance_along": {"[11-20]": {"in_quanta_of_2e2_over_h_per_nm_of_width": 6.12, "per_area_of_the_cross_section_per_fOhm_m2": 0.426, "the_bulk's_per_fOhm_m2": 0.6, "over_the_bulk's": 0.71, "over_the_bare_film's": 0.754, "quanta_with_the_chemical_potential_shifted_by_eV": {"-0.2": 7.22, "-0.1": 6.3, "+0.1": 5.84, "+0.2": 4.77}, "conductivity_over_the_bulk's_if_all_states_had_one_lifetime": 0.299}, "[1-100]": {"in_quanta_of_2e2_over_h_per_nm_of_width": 6.62, "per_area_of_the_cross_section_per_fOhm_m2": 0.461, "the_bulk's_per_fOhm_m2": 0.593, "over_the_bulk's": 0.777, "over_the_bare_film's": 0.798, "quanta_with_the_chemical_potential_shifted_by_eV": {"-0.2": 7.84, "-0.1": 7.1, "+0.1": 6.71, "+0.2": 5.71}, "conductivity_over_the_bulk's_if_all_states_had_one_lifetime": 0.34}}, "density_of_states_at_the_chemical_potential_per_eV_and_atom_of_the_conductor": 0.642, "the_bulk's_density_of_states": 0.369, "mean_of_the_two_faces'_work_functions_eV": 4.48, "adsorption_energy_eV_per_atom": -2.04}, "PBEsol": {"lengths_scaled_by": 0.993, "ballistic_conductance_along": {"[11-20]": {"in_quanta_of_2e2_over_h_per_nm_of_width": 6.84, "per_area_of_the_cross_section_per_fOhm_m2": 0.479, "the_bulk's_per_fOhm_m2": 0.628, "over_the_bulk's": 0.763, "over_the_bare_film's": 0.703, "quanta_with_the_chemical_potential_shifted_by_eV": {"-0.2": 7.55, "-0.1": 7.1, "+0.1": 6.27, "+0.2": 5.3}, "conductivity_over_the_bulk's_if_all_states_had_one_lifetime": 0.316}, "[1-100]": {"in_quanta_of_2e2_over_h_per_nm_of_width": 7.37, "per_area_of_the_cross_section_per_fOhm_m2": 0.517, "the_bulk's_per_fOhm_m2": 0.62, "over_the_bulk's": 0.834, "over_the_bare_film's": 0.742, "quanta_with_the_chemical_potential_shifted_by_eV": {"-0.2": 8.12, "-0.1": 8.07, "+0.1": 7.17, "+0.2": 6.39}, "conductivity_over_the_bulk's_if_all_states_had_one_lifetime": 0.36}}, "density_of_states_at_the_chemical_potential_per_eV_and_atom_of_the_conductor": 0.719, "the_bulk's_density_of_states": 0.384, "mean_of_the_two_faces'_work_functions_eV": 4.51, "adsorption_energy_eV_per_atom": -2.13}, "RPBE": {"lengths_scaled_by": 1.0061, "ballistic_conductance_along": {"[11-20]": {"in_quanta_of_2e2_over_h_per_nm_of_width": 6.63, "per_area_of_the_cross_section_per_fOhm_m2": 0.459, "the_bulk's_per_fOhm_m2": 0.604, "over_the_bulk's": 0.759, "over_the_bare_film's": 0.718, "quanta_with_the_chemical_potential_shifted_by_eV": {"-0.2": 7.16, "-0.1": 6.96, "+0.1": 6.03, "+0.2": 4.96}, "conductivity_over_the_bulk's_if_all_states_had_one_lifetime": 0.318}, "[1-100]": {"in_quanta_of_2e2_over_h_per_nm_of_width": 7.19, "per_area_of_the_cross_section_per_fOhm_m2": 0.498, "the_bulk's_per_fOhm_m2": 0.597, "over_the_bulk's": 0.834, "over_the_bare_film's": 0.762, "quanta_with_the_chemical_potential_shifted_by_eV": {"-0.2": 7.78, "-0.1": 7.85, "+0.1": 6.92, "+0.2": 6.02}, "conductivity_over_the_bulk's_if_all_states_had_one_lifetime": 0.364}}, "density_of_states_at_the_chemical_potential_per_eV_and_atom_of_the_conductor": 0.751, "the_bulk's_density_of_states": 0.408, "mean_of_the_two_faces'_work_functions_eV": 4.28, "adsorption_energy_eV_per_atom": -1.61}, "PBEsol+SOC": {"lengths_scaled_by": 0.993, "ballistic_conductance_along": {"[11-20]": {"in_quanta_of_2e2_over_h_per_nm_of_width": 6.61, "per_area_of_the_cross_section_per_fOhm_m2": 0.463, "the_bulk's_per_fOhm_m2": 0.627, "over_the_bulk's": 0.738, "over_the_bare_film's": 0.687, "quanta_with_the_chemical_potential_shifted_by_eV": {"-0.2": 7.37, "-0.1": 6.98, "+0.1": 6.14, "+0.2": 5.12}, "conductivity_over_the_bulk's_if_all_states_had_one_lifetime": 0.305}, "[1-100]": {"in_quanta_of_2e2_over_h_per_nm_of_width": 7.17, "per_area_of_the_cross_section_per_fOhm_m2": 0.503, "the_bulk's_per_fOhm_m2": 0.619, "over_the_bulk's": 0.812, "over_the_bare_film's": 0.733, "quanta_with_the_chemical_potential_shifted_by_eV": {"-0.2": 8.02, "-0.1": 7.95, "+0.1": 7.04, "+0.2": 6.19}, "conductivity_over_the_bulk's_if_all_states_had_one_lifetime": 0.35}}, "density_of_states_at_the_chemical_potential_per_eV_and_atom_of_the_conductor": 0.708, "the_bulk's_density_of_states": 0.385}}, "agreement_on_the_conductance_per_area": {"[11-20]": {"range_across_methods_as_percent_of_their_mean": 12, "it_is": "below the bulk's in every method"}, "[1-100]": {"range_across_methods_as_percent_of_their_mean": 11, "it_is": "below the bulk's in every method"}}, "inside_the_film": {"about": "In r²SCAN. The shares of the conductance along [11-20] weigh each state by its projections on the atoms' spheres, which favour d orbitals.", "layers": 7, "spacings_of_the_top_layers_in_the_bulk_and_here_A": [[1.59, 1.583], [1.59, 1.591], [1.59, 1.617]], "the_cover": {"atoms_per_nm2": 5.5, "height_over_the_conductor's_highest_atom_A": 0.93, "bonds_within_1.25_times_its_shortest_A": {"Mo": [1.93, 1.93, 2.08]}, "percent_of_the_conductance": 1.1}, "percent_of_the_conductance_by_layer_from_the_top": [["Mo2", 20.7], ["P2", 1.5], ["Mo2", 21.1], ["P2", 1.5], ["Mo2", 24.8], ["P2", 1.0], ["Mo2", 28.3]]}, "structure_in_r²SCAN": {"repeat_A": [[4.8539, 2.8024, 0.0], [-1.618, 2.8024, 0.0]], "currents'_directions": {"[11-20]": [1.0, 0.0, 0.0], "[1-100]": [0.0, -1.0, 0.0]}, "atoms_A": [["Mo", -0.011, 0.011, 7.585], ["P", 1.611, 0.947, 8.975], ["Mo", -0.01, 0.011, 10.654], ["P", 1.61, 0.947, 12.236], ["Mo", -0.012, 0.01, 13.821], ["P", 1.545, 0.909, 15.454], ["Mo", -0.223, -0.111, 16.957], ["Mo", 1.606, 2.813, 7.578], ["P", 3.22, 3.744, 8.975], ["Mo", 1.603, 2.811, 10.666], ["P", 3.22, 3.744, 12.228], ["Mo", 1.605, 2.812, 13.877], ["P", 3.268, 3.772, 15.425], ["Mo", 1.84, 2.948, 17.088], ["N", 3.086, 1.799, 18.022]]}, "run_times": ["r²SCAN relaxation of a bulk crystal, in VASP, 4 runs (1 to 2 atoms): 13 to 80 s each on 16 vCPUs (AMD EPYC).", "r²SCAN bands of a bulk crystal, in VASP (2 atoms): 307 s on 16 vCPUs (AMD EPYC).", "PBEsol relaxation of a bulk crystal, in VASP, 4 runs (1 to 2 atoms): 6 to 25 s each on 16 vCPUs (AMD EPYC).", "PBEsol bands of a bulk crystal, in VASP (2 atoms): 85 s on 16 vCPUs (Intel Xeon).", "RPBE relaxation of a bulk crystal, in VASP, 4 runs (1 to 2 atoms): 9 to 28 s each on 16 vCPUs (AMD EPYC).", "RPBE bands of a bulk crystal, in VASP (2 atoms): 112 s on 16 vCPUs (AMD EPYC).", "PBEsol bands with spin–orbit coupling of a bulk crystal, in VASP (2 atoms): 344 s on 16 vCPUs (AMD EPYC).", "PBEsol relaxation of a film, in VASP, 10 runs (7 to 15 atoms): 73 to 1,487 s each on 16 vCPUs (AMD EPYC, Intel Xeon).", "r²SCAN relaxation of a film, in VASP, 3 runs (7 to 15 atoms): 235 to 1,232 s each on 16 vCPUs (AMD EPYC).", "r²SCAN single point of a film, in VASP, 7 runs (7 to 15 atoms): 196 to 2,000 s each on 16 vCPUs (AMD EPYC, Intel Xeon).", "r²SCAN bands of a film, in VASP, 2 runs (7 to 15 atoms): 297 to 1,737 s each on 16 vCPUs (AMD EPYC).", "r²SCAN single point of a bulk crystal, in VASP, 2 runs (1 to 2 atoms): 17 to 59 s each on 16 vCPUs (AMD EPYC, Intel Xeon).", "PBEsol bands of a film, in VASP, 2 runs (7 to 15 atoms): 144 to 837 s each on 16 vCPUs (AMD EPYC).", "PBEsol single point of a bulk crystal, in VASP, 2 runs (1 to 2 atoms): 12 to 16 s each on 16 vCPUs (AMD EPYC, Intel Xeon).", "RPBE bands of a film, in VASP, 2 runs (7 to 15 atoms): 115 to 921 s each on 16 vCPUs (Intel Xeon).", "RPBE single point of a bulk crystal, in VASP, 2 runs (1 to 2 atoms): 9 to 16 s each on 16 vCPUs (AMD EPYC).", "PBEsol bands with spin–orbit coupling of a film, in VASP, 2 runs (7 to 15 atoms): 498 to 4,127 s each on 16 vCPUs (Intel Xeon).", "PBEsol relaxation of a film, in VASP, which ended unfinished, 2 runs (15 atoms): 1,899 to 2,618 s each on 16 vCPUs (AMD EPYC, Intel Xeon).", "r²SCAN relaxation of a molecule, in VASP, 2 runs (2 atoms): 21 to 35 s each on 16 vCPUs (AMD EPYC).", "r²SCAN single point of a molecule, in VASP (2 atoms): 20 s on 16 vCPUs (AMD EPYC).", "PBEsol single point of a film, in VASP (7 atoms): 123 s on 16 vCPUs (Intel Xeon).", "PBEsol relaxation of a molecule, in VASP, 2 runs (2 atoms): 8 to 25 s each on 16 vCPUs (AMD EPYC, Intel Xeon).", "PBEsol single point of a molecule, in VASP (2 atoms): 11 s on 16 vCPUs (AMD EPYC).", "RPBE single point of a film, in VASP (7 atoms): 148 s on 16 vCPUs (Intel Xeon).", "RPBE relaxation of a molecule, in VASP, 2 runs (2 atoms): 7 to 18 s each on 16 vCPUs (AMD EPYC, Intel Xeon).", "RPBE single point of a molecule, in VASP (2 atoms): 19 s on 16 vCPUs (AMD EPYC)."]}